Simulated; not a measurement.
{"formula": "Ti4BiSb", "space_group": "Cmmm", "property": "relaxed structure and formation energy", "method": {"name": "r²SCAN", "program": "our DFT code", "known_error": "On compounds other than oxides and halides in our tests, it missed measured formation enthalpies by 0.06 eV per atom and volumes by 1.6% on average. Its competing phases and elements may have used any of our builds. Put on one zero, their energies agreed within 0.13 meV per atom in nine of ten, but about one magnetic run in fifty ended in another state."}, "notes": ["A learned potential took the relaxation's first steps, and DFT finished it. No distortion of lower symmetry was looked for, except any that an order of spins or orbitals brings, so the crystal may be unstable against one.", "The hull is built from a list of measured and predicted phases of these elements, in the same method. Most of those were relaxed by a learned potential and then loosely by DFT, which in a few left the potential's cell as it was.", "In our tests the cohesive energies of 22 transition metals missed by 0.4 eV per atom on average, and a compound carries its elements' errors in proportion.", "Without spin–orbit coupling, which lowers free atoms of Tl, Pb, Bi and Po, the cohesive energy is too high.", "The states at the Fermi level are averaged over about 0.1 eV.", "A label such as Ti1 counts that element's sites, in the structure's order."], "caution": "Some of these results are doubtful; see the notes after them.", "values": {"formation_energy_eV_per_atom": -0.334, "energy_above_hull_meV_per_atom": 66, "cohesive_energy_eV_per_atom": 4.26, "band_gap_eV": 0.0, "states_at_fermi_level_per_eV_per_atom": 0.66, "unenhanced_sommerfeld_coefficient_mJ_per_K2_per_mol_of_atoms": 1.55, "density_g_per_cm3": 7.7, "volume_Å3_per_atom": 18.77, "magnetic_order": "ferromagnetic", "kind_of_order_is_decided_in_this_method": false, "net_moment_μB_per_formula_unit": 1.62, "formation_energy_with_spin_orbit_eV_per_atom": -0.315, "band_gap_with_spin_orbit_eV": 0.0, "states_at_fermi_level_with_spin_orbit_per_eV_per_atom": 0.65, "dimensions_of_bonding": 3, "is_polar": false, "nearest_neighbours_Å": {"Ti–Ti": 2.9, "Ti–Bi": 2.92, "Ti–Sb": 2.92}, "neighbours": {"Ti1": "5 Ti (2 at 2.91, 2 at 2.93 and 1 at 2.94 Å), 2 Sb at 2.92 Å and 3 Bi (2 at 2.92 and 1 at 2.97 Å)", "Ti2": "5 Ti (2 at 2.90, 2 at 2.91 and 1 at 3.00 Å), 2 Bi at 2.93 Å and 3 Sb (2 at 2.93 and 1 at 2.94 Å)", "Bi": "10 Ti (4 at 2.92, 4 at 2.93 and 2 at 2.97 Å)", "Sb": "10 Ti (4 at 2.92, 4 at 2.93 and 2 at 2.94 Å)"}, "shortest_distances_of_other_pairs_Å": {"Bi–Sb": 3.56}, "lowest_mixture_of_other_formulas": [{"formula": "Ti2Bi", "space_group": "I4/mmm", "share_of_atoms": 0.5, "formation_energy_eV_per_atom": -0.248, "structure_is_from": "the Materials Project"}, {"formula": "Ti2Sb", "space_group": "Cmce", "share_of_atoms": 0.5, "formation_energy_eV_per_atom": -0.551, "structure_is_from": "our own calculations"}], "energy_above_that_mixture_meV_per_atom": 66}, "structure": {"cell": {"a": 5.038, "b": 8.878, "c": 5.036}, "sites": [["Ti", "4i", 0, 0.3343, 0], ["Ti", "4j", 0, 0.1689, 0.5], ["Bi", "2a", 0, 0, 0], ["Sb", "2c", 0.5, 0, 0.5]], "relaxed_in": "r²SCAN", "before_relaxation": {"source": "a calculated one from the Alexandria database", "space_group": "Cmmm", "cell": {"a": 5.045, "b": 8.96, "c": 5.032}, "sites": [["Ti", "4i", 0, 0.333, 0], ["Ti", "4j", 0, 0.171, 0.5], ["Bi", "2a", 0, 0, 0], ["Sb", "2c", 0.5, 0, 0.5]]}}, "notes_on_the_results": {"notes": ["The values with spin–orbit coupling rest on a further run, with no atom moved and the spins started along c. All the others leave it out. In our tests on six compounds, our DFT code and VASP differed by 0.01 eV per atom on average in the coupling's effect on the formation energy. The coupling's change in the states at the Fermi level is only rough, above all near a band's edge, since its tetrahedra aren't corrected for the bands' curvature.", "The formation energy is relative to ω-Ti (lower in r²SCAN than its usual form), rhombohedral Bi and rhombohedral Sb.", "Another structure of this formula, one from OQMD in space group I4mm, lies 46 meV per atom below the crystal. That structure has a formation energy of −0.380 eV per atom and 19.9 Å³ per atom, and is listed with 6 atoms in its primitive cell. On its own mesh of k-points, that structure's gap is zero in r²SCAN (a full calculation may find another magnetic order, and a gap that differs by about 1 eV).", "The magnetic order is undecided, since the lowest states are too close to rank with confidence. DFT often gives a metal weak moments that the real one lacks, so this one's may not be real."]}, "run_times": {"relaxation_and_ground_state": ["The learned potential PET-MAD, first guess at the structure, which DFT may not use (6 atoms): 16 s on 4 vCPUs (AMD EPYC).", "Our DFT code, r²SCAN single point, 9 runs (6 atoms): from 6 s (96 k-points, spin-polarised) to 82 s (800 k-points, spin-polarised) on 4 vCPUs, summing to 3.4 min.", "Our DFT code, r²SCAN single point, 23 runs (spin-polarised): from 9 s (12 atoms, 224 k-points, light settings) to 52 s (12 atoms, 256 k-points, light settings) on 16 vCPUs, summing to 7.5 min.", "Our DFT code, r²SCAN relaxation, 3 runs (spin-polarised, 5 steps): from 15 s (6 atoms, 360 k-points) to 76 s (12 atoms, 180 k-points) on 16 vCPUs (Intel Xeon), summing to 1.9 min.", "Our DFT code, r²SCAN single point, 3 runs (6 atoms, 448 k-points, spin-polarised, light settings): 67 s to 1.9 min each on 4 vCPUs (AMD EPYC), summing to 4.6 min.", "Our DFT code, r²SCAN single point with band energies (6 atoms, 800 k-points, bands at 332 k-points, spin-polarised): 25 s on 16 vCPUs (Intel Xeon).", "Our DFT code, r²SCAN single point with density of states (6 atoms, 6×6×6 k-mesh, 12×12×12 k-mesh for the density of states, spin-polarised): 10 s on 16 vCPUs (Intel Xeon).", "Our DFT code, r²SCAN+SOC single point with density of states (6 atoms, 6×6×6 k-mesh, 12×12×12 k-mesh for the density of states): 42 s on 16 vCPUs (Intel Xeon).", "Together these used 3.4 vCPU-hours."]}}